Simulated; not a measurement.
{"formula": "ScHfCo2", "space_group": "Fm-3m", "property": "optical response and colour of a metal", "method": {"name": "r²SCAN", "program": "dft", "known_error": "In our tests on 21 metals, its reflectance near 633 nm missed the measured one by 4 percentage points in the median, but by 19 to 28 in copper, TiN and AuAl₂, and in an earlier test by 38 in VN."}, "notes": ["The spectrum is that of independent particles, without local fields or spin–orbit coupling. The free electrons' damping isn't calculated, but taken as 0.1 eV. The transitions between bands are smeared by 0.1 eV, and their lifetimes, which would smooth peaks and dips, are left out.", "A reflectance is a flat surface's at normal incidence, and the colour is that of its mirror reflection in daylight. They and ε are means over polarisations. The film is free-standing and has that mean ε, and the sunlight is AM1.5G. The sphere is far smaller than the wavelength, and a value for a range is a mean over photon energy.", "These are the figures of the magnetic order that is given, and can change much with that order. The plasma energy and colour can be far off if the moments are false.", "The lowest plasmon is taken as the first energy at which ε₁ rises through zero with an ε₂ under 2, or under 5 if that zero is sharp. The strongest peak of energy loss can lie far higher. Over 8 eV ε₁ often grazes zero, so the plasmon can be many eV wide, and another zero could have counted. Its energy hasn't been tested against measurement.", "The remaining notes are on the crystal's structure and ground state.", "r²SCAN puts the magnetic metals Cr, Fe and Co too low in energy beside many of their compounds, so one that has been made can seem unstable, most of all where that element is among its competing phases.", "r²SCAN can give a metal moments that are too large, or that the real one lacks, and can choose the wrong order."], "structure": {"cell": {"a": 6.296}, "sites": [["Sc", "4a", 0, 0, 0], ["Hf", "4b", 0.5, 0.5, 0.5], ["Co", "8c", 0.25, 0.25, 0.25]], "relaxed_in": "r²SCAN", "starting_structure": "a calculated one from the Materials Project"}, "values": {"unscreened_plasma_energy_of_free_electrons_eV": 5.01, "lowest_plasmon_eV": 13.94, "interband_onset_eV": null, "reflectance_percent": {"450 nm": 50, "550 nm": 45, "633 nm": 42, "650 nm": 42}, "permittivity_at_633_nm": {"ε1": 9.4, "ε2": 14}, "interband_ε2": {"0.5 eV": 4.3, "0.75 eV": 3.4, "1 eV": 3.9, "1.25 eV": 9.0, "1.5 eV": 13, "2 eV": 13, "3 eV": 19, "5 eV": 13}, "colour_CIELAB": {"L*": 73, "a*": -1, "b*": -5, "C*": 5}, "sunlight_absorbed_by_an_opaque_piece_percent": 51, "daylight_through_a_10_nm_film_percent": 27, "absorption_of_a_small_sphere_in_water_um2_per_um3": {"400 to 700 nm": 10, "700 to 1350 nm": 8.1}, "mean_interband_ε2_from_800_to_2500_nm": 6.5}, "ground_state": {"method": "r²SCAN", "program": "dft", "energy_above_hull_meV_per_atom": 7, "magnetic_order": "ferromagnetic"}, "notes_on_the_results": {"notes": ["The mean ε₁ first rises through zero at 1.07 eV, but with an ε₂ of 6.6 that is too damped to count as a plasmon. The lowest zero that is sharp, or has little loss, is the plasmon at 13.94 eV.", "Up to 8 eV, the mean ε₂ of the transitions between bands has local peaks of 20 at 2.7 eV and 16 at 4.2 eV. It is already over 1 at 0.3 eV, the lowest energy that is looked at, so no onset is given. A clear window, in which it stays under 1 just above the plasmon, is looked for only where the plasmon lies under 5 eV.", "Between 0.5 and 5 eV, a small sphere of it in water absorbs with its most prominent peak at 3.75 eV, where its cross-section for each volume is 33 μm² per μm³ and ε is 0.20 + 11i. The sphere's plasmon needs ε₁ near −3.5 and a small ε₂.", "The remaining notes are on the crystal's structure and ground state.", "The crystal lies 7 meV per atom above another structure of this formula, one from Alexandria in space group P4/mmm."]}, "run_times": {"this_property": ["r²SCAN single point with independent-particle optics (4 atoms, 15×15×15 k-mesh, 77 bands, k·p interpolation between the k-points, spin-polarised): 77 s on 4 vCPUs (AMD EPYC)."]}}